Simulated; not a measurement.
{"material": "amorphous Si₀.₆Sc₀.₄O₁.₈ on Si", "family": "amorphous insulators on silicon, germanium and other cubic channels", "design": {"channel": "Si", "host": "Si", "guest": "Sc", "share": 0.4, "nitrogen": 0}, "what": "one periodic stack of amorphous Si₀.₆Sc₀.₄O₁.₈ and Si(001), with two interfaces", "formula": "Sc18O97Si115", "method": "A stack is periodic, with two abrupt interfaces on Si(001), and has no native oxide, interlayer, hydrogen or fixed charge. The insulator has just enough extra anions to take the electrons of the faces' cut bonds. The insulator was melted and quenched between the faces by the learned potential PET-MAD, with every mass set to 25 u, under restraints that keep the channel whole, its back bonds free of anions, the anions apart and the film unpolarised. Then r²SCAN relaxed it for up to about eight steps at one k-point, with the channel's inner planes held, and lined up the two sides by the potentials at their atoms. The insulator's edges are medians over 6 cells of the glass alone, which PET-MAD quenched and r²SCAN relaxed. They are from PBE0 with 1/ε∞ of exact exchange, in one snapshot of PET-MAD's zero-point and 300 K vibrations. The channel's edges are HSE06's at r²SCAN's lattice, with the valence edge raised as spin–orbit coupling raises r²SCAN's. The code is our DFT code, but for the channel's lattice and spin–orbit shift and the glass's ε∞, which are VASP's.", "check_against_measurements": {"summary": "This method failed its check, against internal photoemission from one group on 12 channels and photoemission from seven groups on silicon. Between channels, a change in the insulator's conduction edge over the channel's valence edge was 0.68 eV off (root mean square), where 0.5 was allowed and predicting no change gives 0.70. A change of insulator was 0.69 eV off for electrons, against 0.64, and 0.87 for holes, against 0.92. Without silica, both were about twice as far off as predicting no change. Against internal photoemission, the conduction edges of insulators other than silica lay 0.5 eV too low on silicon, on average, and 0.5 eV too high on germanium. Barriers for holes were 0.7 eV too high on average, and Al₂O₃'s and HfO₂'s on silicon 0.9 to 2.3 eV too high. Nine of the alloy channels weren't compared, SiGe among them. The channel's gap, which the barrier for electrons subtracts, is unchecked, as are the density, the permittivity and the bonds.", "properties": {}}, "caveats": ["The potential feels no long-range field, and it sets where the ions near the interface end up, and so the interface's dipole. Melting eight pairs again in r²SCAN moved their mean barriers by up to 0.7 eV, and the standard errors leave that out.", "A stack has a gap if r²SCAN gives it over 0.3 eV at its one k-point. The others are averaged in, and the mean is unsound if they are the majority.", "By our own rule, a cell is partly crystallised if its cations' strongest Bragg peak is over half a perfect crystal's. Glassy ones have 0.15 to 0.4 of it, and some lie between.", "The hybrid's gaps of these glasses can miss those of real films by about 2 eV either way. Silica's is 9.9 eV against a measured 8.9 (Afanas'ev and Stesmans, 2000)."], "against_photoemission": "This very pair wasn't compared. In the check's Si₀.₆Hf₀.₄O₂ on Si, the insulator's conduction edge over the channel's valence edge is 0.28 eV above one group's measured value, and the barrier for holes is 1.22 eV above one group's measured value. In the check's SiO₂ on Si, the insulator's conduction edge over the channel's valence edge is 0.11 eV below the median of 3 series of measurements (whose values span 0.2 eV), and the barrier for holes is 1.13 eV above the median of 5 series of measurements (whose values span 0.5 eV). This design may miss by another amount.", "this_stack": {"electron_barrier_ev": 2.041, "hole_barrier_ev": 4.695, "r2scan_gap_at_one_k_point_ev": 1.208}, "mean_of_all_stacks": {"electron_barrier_ev": 2.176, "hole_barrier_ev": 4.56, "percent_with_a_gap": 80.0}, "partly_crystallised": false, "strongest_bragg_peak_of_the_cations": 0.239, "mean_atom_of_the_channel_faces": {"bonds_to_insulator_anions": 2.0, "bonds_to_insulator_cations": 0.0, "bonds_along_the_face": 0.0, "share_with_under_four_bonds": 0.0}, "largest_force_left_ev_angstrom": 0.105, "quench_ps": 13.8, "structure_from_learned_potential": {"lattice_angstrom": [[10.88, 0.0, 0.0], [0.0, 10.88, 0.0], [0.0, 0.0, 31.908]], "sites_fractional": [["Si", 0.0261, 0.0149, 0.4229], ["Si", 0.2323, 0.222, 0.4266], ["Si", 0.0171, 0.5128, 0.4292], ["Si", 0.2248, 0.7224, 0.4286], ["Si", 0.5344, 0.0252, 0.4243], ["Si", 0.7544, 0.2238, 0.4254], ["Si", 0.5302, 0.5213, 0.4347], ["Si", 0.727, 0.7354, 0.4248], ["Si", 0.1259, 0.3714, 0.3858], ["Si", 0.3805, 0.1251, 0.3841], ["Si", 0.1318, 0.8692, 0.3837], ["Si", 0.378, 0.618, 0.3892], ["Si", 0.6334, 0.3757, 0.3895], ["Si", 0.883, 0.1186, 0.3801], ["Si", 0.6227, 0.8732, 0.3816], ["Si", 0.876, 0.6233, 0.3862], ["Si", 0.0025, 0.2529, 0.3405], ["Si", 0.2549, 0.9988, 0.3415], ["Si", 0.9988, 0.7491, 0.3419], ["Si", 0.2521, 0.4979, 0.3432], ["Si", 0.5037, 0.2559, 0.3431], ["Si", 0.7506, 0.9969, 0.3399], ["Si", 0.4937, 0.7464, 0.3421], ["Si", 0.7509, 0.4995, 0.3428], ["Si", 0.125, 0.125, 0.2983], ["Si", 0.375, 0.375, 0.2983], ["Si", 0.125, 0.625, 0.2983], ["Si", 0.375, 0.875, 0.2983], ["Si", 0.625, 0.125, 0.2983], ["Si", 0.875, 0.375, 0.2983], ["Si", 0.625, 0.625, 0.2983], ["Si", 0.875, 0.875, 0.2983], ["Si", 0.0, 0.0, 0.2557], ["Si", 0.25, 0.25, 0.2557], ["Si", 0.0, 0.5, 0.2557], ["Si", 0.25, 0.75, 0.2557], ["Si", 0.5, 0.0, 0.2557], ["Si", 0.75, 0.25, 0.2557], ["Si", 0.5, 0.5, 0.2557], ["Si", 0.75, 0.75, 0.2557], ["Si", 0.125, 0.375, 0.2131], ["Si", 0.375, 0.125, 0.2131], ["Si", 0.125, 0.875, 0.2131], ["Si", 0.375, 0.625, 0.2131], ["Si", 0.625, 0.375, 0.2131], ["Si", 0.875, 0.125, 0.2131], ["Si", 0.625, 0.875, 0.2131], ["Si", 0.875, 0.625, 0.2131], ["Si", 0.0, 0.25, 0.1705], ["Si", 0.25, 0.0, 0.1705], ["Si", 0.0, 0.75, 0.1705], ["Si", 0.25, 0.5, 0.1705], ["Si", 0.5, 0.25, 0.1705], ["Si", 0.75, 0.0, 0.1705], ["Si", 0.5, 0.75, 0.1705], ["Si", 0.75, 0.5, 0.1705], ["Si", 0.125, 0.125, 0.1279], ["Si", 0.375, 0.375, 0.1279], ["Si", 0.125, 0.625, 0.1279], ["Si", 0.375, 0.875, 0.1279], ["Si", 0.625, 0.125, 0.1279], ["Si", 0.875, 0.375, 0.1279], ["Si", 0.625, 0.625, 0.1279], ["Si", 0.875, 0.875, 0.1279], ["Si", 0.0026, 0.0052, 0.0842], ["Si", 0.238, 0.2544, 0.085], ["Si", 0.9949, 0.5018, 0.0833], ["Si", 0.2493, 0.7585, 0.0823], ["Si", 0.4936, 0.0054, 0.0856], ["Si", 0.7438, 0.2545, 0.0877], ["Si", 0.4912, 0.5149, 0.0843], ["Si", 0.7458, 0.7486, 0.0855], ["Si", 0.1074, 0.3675, 0.0388], ["Si", 0.362, 0.1283, 0.0439], ["Si", 0.1331, 0.8921, 0.0381], ["Si", 0.3741, 0.6449, 0.0354], ["Si", 0.6187, 0.3816, 0.0475], ["Si", 0.8676, 0.1324, 0.046], ["Si", 0.615, 0.874, 0.0455], ["Si", 0.8686, 0.6294, 0.0405], ["Si", 0.9418, 0.2673, 0.9944], ["Si", 0.2681, 0.0121, 0.9895], ["Si", 0.9802, 0.7827, 0.0035], ["Si", 0.2544, 0.4864, 0.0045], ["Si", 0.4642, 0.2824, 0.0094], ["Si", 0.7634, 0.9814, 0.01], ["Si", 0.4848, 0.8053, 0.9899], ["Si", 0.7472, 0.4867, 0.0012], ["O", 0.0277, 0.1954, 0.7252], ["O", 0.2886, 0.2674, 0.4701], ["O", 0.7977, 0.9481, 0.7347], ["O", 0.7822, 0.023, 0.5093], ["O", 0.1056, 0.6972, 0.5346], ["O", 0.5767, 0.164, 0.5165], ["Sc", 0.4083, 0.3577, 0.7516], ["Sc", 0.2937, 0.6168, 0.7775], ["Si", 0.2147, 0.1501, 0.8982], ["O", 0.5614, 0.7884, 0.9445], ["O", 0.1903, 0.7317, 0.8147], ["O", 0.5935, 0.9164, 0.6711], ["O", 0.9008, 0.826, 0.5322], ["Si", 0.8703, 0.9373, 0.7781], ["O", 0.2213, 0.0907, 0.9479], ["O", 0.3938, 0.4962, 0.9088], ["O", 0.3824, 0.3444, 0.5455], ["Sc", 0.0688, 0.7637, 0.7265], ["O", 0.5012, 0.2386, 0.9626], ["Sc", 0.498, 0.0796, 0.6909], ["O", 0.1773, 0.4752, 0.8751], ["O", 0.4675, 0.2942, 0.811], ["Sc", 0.0133, 0.6712, 0.8148], ["O", 0.3374, 0.7598, 0.5564], ["O", 0.8135, 0.8126, 0.9223], ["Si", 0.5121, 0.1551, 0.7994], ["O", 0.6128, 0.3981, 0.717], ["O", 0.5067, 0.1744, 0.7482], ["Si", 0.2455, 0.6967, 0.5194], ["O", 0.0987, 0.591, 0.7558], ["O", 0.344, 0.052, 0.5299], ["O", 0.3918, 0.8409, 0.8579], ["O", 0.4421, 0.543, 0.7375], ["O", 0.8715, 0.3453, 0.8811], ["O", 0.9404, 0.0682, 0.7873], ["O", 0.4479, 0.0491, 0.8987], ["Sc", 0.2659, 0.9549, 0.5831], ["O", 0.6404, 0.116, 0.8231], ["Sc", 0.2322, 0.2244, 0.5272], ["O", 0.3181, 0.2501, 0.885], ["O", 0.8945, 0.3338, 0.6161], ["O", 0.2517, 0.7645, 0.7149], ["Si", 0.7296, 0.0243, 0.8499], ["O", 0.964, 0.4571, 0.473], ["Si", 0.3848, 0.9894, 0.8594], ["O", 0.5132, 0.7423, 0.6167], ["Si", 0.4079, 0.4769, 0.5244], ["O", 0.2336, 0.0136, 0.8702], ["O", 0.0876, 0.2108, 0.8833], ["O", 0.6043, 0.452, 0.8726], ["Si", 0.6094, 0.7744, 0.6542], ["O", 0.2919, 0.624, 0.6226], ["O", 0.4891, 0.9752, 0.4701], ["O", 0.2845, 0.5542, 0.5139], ["O", 0.1292, 0.1152, 0.4375], ["O", 0.2708, 0.3511, 0.6202], ["Si", 0.0199, 0.7947, 0.56], ["O", 0.9677, 0.7283, 0.6013], ["O", 0.8354, 0.3594, 0.5379], ["Sc", 0.5611, 0.3988, 0.9273], ["Sc", 0.4772, 0.3649, 0.6062], ["O", 0.6477, 0.6993, 0.8756], ["Sc", 0.0336, 0.3668, 0.8534], ["O", 0.2616, 0.4226, 0.7889], ["O", 0.6295, 0.6324, 0.4422], ["O", 0.0545, 0.2655, 0.5153], ["Sc", 0.1979, 0.8155, 0.8686], ["O", 0.9256, 0.2019, 0.9483], ["O", 0.37, 0.3936, 0.9959], ["Si", 0.0642, 0.0898, 0.6894], ["Si", 0.9157, 0.4294, 0.6546], ["O", 0.4173, 0.1856, 0.644], ["Si", 0.2704, 0.2054, 0.6315], ["Sc", 0.4614, 0.6634, 0.8749], ["Si", 0.9332, 0.7234, 0.916], ["O", 0.6929, 0.02, 0.9684], ["O", 0.2713, 0.6883, 0.9055], ["O", 0.055, 0.451, 0.6728], ["Sc", 0.7775, 0.9958, 0.6776], ["O", 0.1259, 0.9589, 0.7075], ["O", 0.4641, 0.4737, 0.6579], ["Si", 0.7842, 0.3062, 0.5822], ["O", 0.7579, 0.1556, 0.5771], ["Sc", 0.5838, 0.1037, 0.9316], ["Si", 0.2492, 0.5428, 0.9134], ["Si", 0.9362, 0.2032, 0.7664], ["Si", 0.8835, 0.7025, 0.6414], ["Si", 0.4844, 0.0411, 0.5158], ["O", 0.6933, 0.2488, 0.9197], ["O", 0.1187, 0.62, 0.4398], ["O", 0.9542, 0.7434, 0.6828], ["O", 0.283, 0.9087, 0.6429], ["Si", 0.7264, 0.2922, 0.7123], ["O", 0.6454, 0.1229, 0.4339], ["O", 0.3698, 0.9835, 0.7157], ["O", 0.962, 0.8186, 0.7772], ["O", 0.8301, 0.1023, 0.8763], ["O", 0.4022, 0.5811, 0.8264], ["O", 0.0245, 0.7494, 0.9557], ["Si", 0.5374, 0.5261, 0.6983], ["O", 0.2287, 0.139, 0.5889], ["O", 0.4646, 0.5506, 0.5669], ["Sc", 0.2431, 0.4849, 0.6587], ["O", 0.8495, 0.5583, 0.6418], ["O", 0.0111, 0.3092, 0.7915], ["Si", 0.8564, 0.9048, 0.4928], ["O", 0.3781, 0.9095, 0.9785], ["O", 0.0135, 0.7617, 0.874], ["O", 0.268, 0.77, 0.4756], ["O", 0.4151, 0.0506, 0.8144], ["O", 0.7943, 0.2433, 0.7557], ["O", 0.102, 0.9131, 0.569], ["O", 0.8559, 0.3884, 0.9897], ["O", 0.6844, 0.1673, 0.6867], ["O", 0.7728, 0.815, 0.4648], ["Si", 0.4018, 0.6688, 0.5936], ["O", 0.5777, 0.9747, 0.5516], ["O", 0.6604, 0.5141, 0.9612], ["Sc", 0.1136, 0.4045, 0.7432], ["O", 0.7558, 0.7871, 0.6398], ["O", 0.1764, 0.1605, 0.6672], ["Si", 0.9303, 0.3304, 0.4992], ["O", 0.9227, 0.5269, 0.8309], ["O", 0.8756, 0.8883, 0.9995], ["O", 0.7849, 0.9202, 0.8193], ["O", 0.6045, 0.657, 0.6875], ["O", 0.4918, 0.4789, 0.4825], ["O", 0.6523, 0.3592, 0.5968], ["Si", 0.836, 0.2231, 0.9073], ["Sc", 0.3578, 0.3976, 0.8487], ["O", 0.2663, 0.3764, 0.711], ["O", 0.6528, 0.9464, 0.8856], ["O", 0.8848, 0.5864, 0.9149], ["Sc", 0.7772, 0.5162, 0.8717], ["O", 0.9711, 0.9536, 0.4655], ["O", 0.8369, 0.3725, 0.693], ["Si", 0.6719, 0.8099, 0.9083], ["Si", 0.2684, 0.9013, 0.6932], ["Si", 0.6839, 0.0822, 0.5409], ["O", 0.9423, 0.0548, 0.6645], ["O", 0.1919, 0.5174, 0.9589], ["O", 0.8407, 0.256, 0.4657]]}, "structure_after_r2scan": {"lattice_angstrom": [[10.88, 0.0, 0.0], [0.0, 10.88, 0.0], [0.0, 0.0, 31.908]], "sites_fractional": [["Si", 0.0299, 0.012, 0.4221], ["Si", 0.2341, 0.2199, 0.4255], ["Si", 0.0177, 0.5107, 0.4281], ["Si", 0.2265, 0.7177, 0.4274], ["Si", 0.538, 0.0232, 0.4229], ["Si", 0.7569, 0.221, 0.424], ["Si", 0.5339, 0.5187, 0.4324], ["Si", 0.729, 0.7323, 0.4233], ["Si", 0.1266, 0.3694, 0.3857], ["Si", 0.3826, 0.1236, 0.3839], ["Si", 0.1347, 0.8668, 0.3832], ["Si", 0.3796, 0.615, 0.3885], ["Si", 0.6362, 0.3734, 0.3887], ["Si", 0.8853, 0.1151, 0.3797], ["Si", 0.6246, 0.8708, 0.3809], ["Si", 0.8777, 0.6217, 0.3855], ["Si", 0.0024, 0.2518, 0.3402], ["Si", 0.2554, 0.9989, 0.3411], ["Si", 0.9995, 0.749, 0.3415], ["Si", 0.2514, 0.4969, 0.3427], ["Si", 0.5044, 0.2552, 0.3426], ["Si", 0.7508, 0.9965, 0.3394], ["Si", 0.4939, 0.7456, 0.3416], ["Si", 0.7513, 0.4993, 0.3421], ["Si", 0.125, 0.125, 0.2983], ["Si", 0.375, 0.375, 0.2983], ["Si", 0.125, 0.625, 0.2983], ["Si", 0.375, 0.875, 0.2983], ["Si", 0.625, 0.125, 0.2983], ["Si", 0.875, 0.375, 0.2983], ["Si", 0.625, 0.625, 0.2983], ["Si", 0.875, 0.875, 0.2983], ["Si", 0.0, 0.0, 0.2557], ["Si", 0.25, 0.25, 0.2557], ["Si", 0.0, 0.5, 0.2557], ["Si", 0.25, 0.75, 0.2557], ["Si", 0.5, 0.0, 0.2557], ["Si", 0.75, 0.25, 0.2557], ["Si", 0.5, 0.5, 0.2557], ["Si", 0.75, 0.75, 0.2557], ["Si", 0.125, 0.375, 0.2131], ["Si", 0.375, 0.125, 0.2131], ["Si", 0.125, 0.875, 0.2131], ["Si", 0.375, 0.625, 0.2131], ["Si", 0.625, 0.375, 0.2131], ["Si", 0.875, 0.125, 0.2131], ["Si", 0.625, 0.875, 0.2131], ["Si", 0.875, 0.625, 0.2131], ["Si", 0.0, 0.25, 0.1705], ["Si", 0.25, 0.0, 0.1705], ["Si", 0.0, 0.75, 0.1705], ["Si", 0.25, 0.5, 0.1705], ["Si", 0.5, 0.25, 0.1705], ["Si", 0.75, 0.0, 0.1705], ["Si", 0.5, 0.75, 0.1705], ["Si", 0.75, 0.5, 0.1705], ["Si", 0.125, 0.125, 0.1279], ["Si", 0.375, 0.375, 0.1279], ["Si", 0.125, 0.625, 0.1279], ["Si", 0.375, 0.875, 0.1279], ["Si", 0.625, 0.125, 0.1279], ["Si", 0.875, 0.375, 0.1279], ["Si", 0.625, 0.625, 0.1279], ["Si", 0.875, 0.875, 0.1279], ["Si", 0.0042, 0.0043, 0.0841], ["Si", 0.2388, 0.2531, 0.0848], ["Si", 0.9953, 0.5002, 0.083], ["Si", 0.2514, 0.7578, 0.0822], ["Si", 0.495, 0.0037, 0.0858], ["Si", 0.7447, 0.2542, 0.0875], ["Si", 0.493, 0.5135, 0.084], ["Si", 0.7475, 0.7467, 0.0854], ["Si", 0.1088, 0.3661, 0.0382], ["Si", 0.3642, 0.1269, 0.0438], ["Si", 0.1364, 0.8913, 0.0378], ["Si", 0.3756, 0.6433, 0.0348], ["Si", 0.621, 0.3815, 0.0466], ["Si", 0.8689, 0.131, 0.0459], ["Si", 0.6181, 0.8737, 0.0455], ["Si", 0.8704, 0.6278, 0.0396], ["Si", 0.9431, 0.2638, 0.9944], ["Si", 0.2735, 0.0082, 0.9896], ["Si", 0.9834, 0.7822, 0.0037], ["Si", 0.2573, 0.4837, 0.0041], ["Si", 0.4662, 0.2807, 0.0093], ["Si", 0.7668, 0.9798, 0.0097], ["Si", 0.4905, 0.8037, 0.9904], ["Si", 0.7512, 0.4841, 0.9999], ["O", 0.0325, 0.1834, 0.7237], ["O", 0.2919, 0.2637, 0.4696], ["O", 0.804, 0.9409, 0.7337], ["O", 0.7881, 0.0159, 0.5087], ["O", 0.1116, 0.6866, 0.5343], ["O", 0.5822, 0.1585, 0.5161], ["Sc", 0.4109, 0.3473, 0.7496], ["Sc", 0.2993, 0.6061, 0.7775], ["Si", 0.2167, 0.1396, 0.897], ["O", 0.5696, 0.7867, 0.9448], ["O", 0.1962, 0.7201, 0.814], ["O", 0.6009, 0.9054, 0.6697], ["O", 0.9066, 0.8174, 0.5306], ["Si", 0.8757, 0.9296, 0.7774], ["O", 0.2256, 0.082, 0.9466], ["O", 0.395, 0.4822, 0.9072], ["O", 0.3888, 0.3379, 0.544], ["Sc", 0.0736, 0.7526, 0.7254], ["O", 0.5028, 0.2336, 0.9626], ["Sc", 0.5036, 0.0686, 0.689], ["O", 0.1785, 0.4685, 0.8736], ["O", 0.4696, 0.2838, 0.8093], ["Sc", 0.0177, 0.6636, 0.8149], ["O", 0.3436, 0.7514, 0.5547], ["O", 0.8216, 0.8122, 0.9205], ["Si", 0.5151, 0.1452, 0.7973], ["O", 0.6208, 0.3883, 0.715], ["O", 0.5093, 0.1647, 0.7462], ["Si", 0.2505, 0.6885, 0.5179], ["O", 0.1029, 0.5819, 0.7549], ["O", 0.3497, 0.0463, 0.5287], ["O", 0.3987, 0.8326, 0.8567], ["O", 0.448, 0.5311, 0.736], ["O", 0.8734, 0.3417, 0.8823], ["O", 0.9474, 0.0595, 0.7866], ["O", 0.4548, 0.0495, 0.8942], ["Sc", 0.2722, 0.9482, 0.5806], ["O", 0.6442, 0.1071, 0.8204], ["Sc", 0.234, 0.22, 0.5255], ["O", 0.3167, 0.242, 0.883], ["O", 0.9014, 0.322, 0.6144], ["O", 0.2551, 0.7536, 0.7118], ["Si", 0.733, 0.019, 0.8489], ["O", 0.9632, 0.4551, 0.472], ["Si", 0.3901, 0.981, 0.8571], ["O", 0.5198, 0.7332, 0.6148], ["Si", 0.4141, 0.4693, 0.522], ["O", 0.239, 0.0045, 0.8687], ["O", 0.0886, 0.2002, 0.8822], ["O", 0.6041, 0.4581, 0.8729], ["Si", 0.6157, 0.7636, 0.6525], ["O", 0.3004, 0.6132, 0.6205], ["O", 0.4939, 0.9712, 0.4688], ["O", 0.2901, 0.5463, 0.5124], ["O", 0.1307, 0.1139, 0.4375], ["O", 0.2776, 0.3419, 0.6191], ["Si", 0.026, 0.7874, 0.5582], ["O", 0.9755, 0.7262, 0.6008], ["O", 0.8381, 0.3528, 0.5368], ["Sc", 0.5639, 0.3911, 0.9271], ["Sc", 0.4823, 0.3583, 0.6037], ["O", 0.6558, 0.6968, 0.8757], ["Sc", 0.0343, 0.3573, 0.8536], ["O", 0.2652, 0.4128, 0.7874], ["O", 0.6312, 0.6306, 0.4415], ["O", 0.0572, 0.2635, 0.5138], ["Sc", 0.2077, 0.805, 0.868], ["O", 0.9241, 0.1956, 0.9482], ["O", 0.373, 0.3912, 0.9943], ["Si", 0.0701, 0.0798, 0.6876], ["Si", 0.9227, 0.4193, 0.6524], ["O", 0.4219, 0.1733, 0.6421], ["Si", 0.2756, 0.196, 0.6299], ["Sc", 0.4731, 0.6463, 0.8746], ["Si", 0.9411, 0.7221, 0.916], ["O", 0.6999, 0.0172, 0.967], ["O", 0.2815, 0.6775, 0.904], ["O", 0.0613, 0.4418, 0.6706], ["Sc", 0.784, 0.987, 0.6763], ["O", 0.1316, 0.9491, 0.7053], ["O", 0.4692, 0.4623, 0.6567], ["Si", 0.7896, 0.2971, 0.5809], ["O", 0.7627, 0.1467, 0.5764], ["Sc", 0.5816, 0.0958, 0.9326], ["Si", 0.2523, 0.5332, 0.9122], ["Si", 0.9418, 0.1934, 0.765], ["Si", 0.89, 0.6929, 0.6397], ["Si", 0.4897, 0.0356, 0.5145], ["O", 0.6911, 0.2402, 0.9174], ["O", 0.1192, 0.6175, 0.4397], ["O", 0.956, 0.7312, 0.6824], ["O", 0.2879, 0.8995, 0.6404], ["Si", 0.7337, 0.2826, 0.7103], ["O", 0.6476, 0.1212, 0.4339], ["O", 0.3755, 0.9715, 0.7132], ["O", 0.9674, 0.8106, 0.7762], ["O", 0.8341, 0.1001, 0.874], ["O", 0.407, 0.57, 0.8254], ["O", 0.0305, 0.7502, 0.9558], ["Si", 0.5433, 0.5147, 0.6968], ["O", 0.2318, 0.1314, 0.5874], ["O", 0.4721, 0.5428, 0.5647], ["Sc", 0.2488, 0.4764, 0.6572], ["O", 0.8581, 0.5481, 0.6386], ["O", 0.0139, 0.3014, 0.7902], ["Si", 0.8617, 0.8982, 0.4914], ["O", 0.3871, 0.9103, 0.9769], ["O", 0.0224, 0.7553, 0.8736], ["O", 0.2708, 0.7645, 0.4748], ["O", 0.4174, 0.0401, 0.8113], ["O", 0.8003, 0.2337, 0.7537], ["O", 0.1091, 0.906, 0.5658], ["O", 0.8591, 0.3855, 0.9877], ["O", 0.6908, 0.1579, 0.685], ["O", 0.7759, 0.8105, 0.4636], ["Si", 0.4088, 0.6602, 0.5913], ["O", 0.5821, 0.9678, 0.5503], ["O", 0.6687, 0.5082, 0.958], ["Sc", 0.118, 0.3975, 0.7425], ["O", 0.7611, 0.7742, 0.6378], ["O", 0.1818, 0.1522, 0.6658], ["Si", 0.9321, 0.3271, 0.4975], ["O", 0.9237, 0.5221, 0.8312], ["O", 0.8788, 0.8873, 0.9982], ["O", 0.7897, 0.9139, 0.8186], ["O", 0.6089, 0.6467, 0.6859], ["O", 0.4974, 0.4716, 0.4803], ["O", 0.6584, 0.3503, 0.5964], ["Si", 0.8358, 0.2168, 0.907], ["Sc", 0.3593, 0.3868, 0.8473], ["O", 0.27, 0.3678, 0.7096], ["O", 0.6569, 0.9425, 0.8848], ["O", 0.8929, 0.585, 0.9153], ["Sc", 0.7817, 0.5144, 0.8736], ["O", 0.9765, 0.948, 0.4646], ["O", 0.8442, 0.3632, 0.691], ["Si", 0.6786, 0.808, 0.9084], ["Si", 0.2728, 0.8906, 0.6906], ["Si", 0.6889, 0.0748, 0.5398], ["O", 0.9485, 0.0441, 0.6625], ["O", 0.1949, 0.5111, 0.9578], ["O", 0.8427, 0.2511, 0.4648]]}, "definitions": "The barrier for holes is the channel's valence edge less the insulator's, and that for electrons is the insulator's conduction edge less the channel's. By our own rule, the glass's valence edge passes over one filled level for every 20 anions, which in oxides usually puts it 0.2 to 0.7 eV under the highest, and with nitrogen can put it further. Its conduction edge passes over up to as many empty levels that are spread over fewer than ten atoms.", "run_times": ["r²SCAN and HSE06 on the channel's crystal in our DFT code (8 atoms): 26 s on 16 vCPUs (Intel Xeon).", "melt, quench and vibrations of the glass with PET-MAD, 6 runs (112 atoms): 978 to 3,005 s each on 4 vCPUs (AMD EPYC, Intel Xeon).", "r²SCAN relaxation of the glass in our DFT code, 6 runs (112 atoms): 117 to 459 s each on 16 vCPUs (AMD EPYC).", "levels of the glass in our DFT code, once with HSE06 and twice with dielectric-dependent PBE0, 6 runs (112 atoms): 226 to 379 s each on 16 vCPUs (AMD EPYC, Intel Xeon).", "melt and quench of the insulator on the channel with PET-MAD, 10 runs (230 atoms): 698 to 2,153 s each on 16 vCPUs (AMD EPYC, Intel Xeon).", "r²SCAN relaxation of the stack in our DFT code, 10 runs (230 atoms): 158 to 344 s each on 16 vCPUs (AMD EPYC, Intel Xeon)."]}